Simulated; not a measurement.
{"material": "amorphous SiO₂/largely crystalline HfO₂ with an oxide layer of 75% Sr and 25% Y", "family": "dipole layers between amorphous silica and largely crystalline hafnia", "design": {"dopant": "Y", "codopant": "Sr", "share": 75}, "added_cations_1e14_per_cm2": {"Sr": 5.44, "Y": 1.81}, "method": "Learned potentials made this structure. NEP89 quenched the two films, and PET-MAD relaxed them, and then, with every mass set to 25 u, melted the middle of the stack at 5000 K, held it at 3200 K for 4.5 ps, cooled it to 1400 K in 9 ps and then to 100 K, and relaxed it. r²SCAN at 500 eV (PAW, Γ point, dipole correction) then relaxed it for up to 12 steps, towards 0.12 eV/Å. Atoms tagged 0 stayed where the potentials put them, and those tagged 2 moved as one body. The undoped stacks' and crystalline oxides' values were calculated beforehand in the DFT code, with the same PAW files. A threshold shift is the vacuum step of a blank, which is the same stack with a layer of HfO₂, less this stack's.", "check_against_measurements": "This method missed its check: for six elements, differences between mean shifts were 0.32 V off, where 0.25 was allowed and predicting no change gives 0.44. That supports a large change's direction, and not its size. The other quantities are unchecked. Measured with Sr alone, in other stacks: the most negative of five caps of unknown dose (Kirsch et al., Applied Physics Letters, 2008), whose shifts were 0.25 to 0.6 V in size (Sivasubramani et al., VLSI Symposium 2007). Measured with Y alone, in other stacks: −0.14 V for 0.1 nm of its oxide, and −0.22 V for 0.7 nm (Zheng et al., IEEE Transactions on Electron Devices, 2022).", "limits": "There is no silicon channel, gate metal or fixed charge, and the layer was put at the interface by hand. The potentials have no explicit long-range electrostatics. PET-MAD's energies favour large dipoles more than r²SCAN's do, so it probably exaggerates differences between layers. The slab's free faces can set its gap. The melt's height is fixed by an assumed volume for each oxide, which the added thickness mostly repeats.", "note": "This is one small glass. Its step scatters from glass to glass by 0.6 to 1.2 V, depending on the layer, so only the mean of many is a prediction. A state's shares are as the DFT code divides it among the atoms, and another division would give other shares.", "zero_of_the_shifts": "The blank only adds HfO₂ to HfO₂, which should shift nothing, yet its vacuum step lies 0.26 ± 0.05 V from that of the stack with no layer, for an unknown cause. So the zero of these shifts is unsure by about that much, and those from the blank were mostly more negative than the measured ones.", "threshold_shift_of_all_cells_V": {"mean": -1.021, "standard_error": 0.069, "cells": 126, "mean_from_the_stack_with_no_layer": -0.76}, "r2SCAN": {"vacuum_step_hafnia_less_silica_eV": -0.775, "slab_gap_eV": 4.202, "highest_filled_state_shares": {"O": 0.96, "Si": 0.0, "Hf": 0.02, "Y": 0.01, "Sr": 0.01}, "lowest_empty_state_shares": {"O": 0.4, "Si": 0.0, "Hf": 0.6, "Y": 0.0, "Sr": 0.0}, "threshold_shift_V": -0.75, "largest_force_left_eV_per_angstrom": 0.099, "dopants": {"Sr": {"effective_coordination_number": 5.13, "oxygen_bond_angstrom": 2.542, "share_of_its_oxygens_on_Si": 0.42, "share_of_its_oxygens_on_Hf": 0.58}, "Y": {"effective_coordination_number": 5.44, "oxygen_bond_angstrom": 2.248, "share_of_its_oxygens_on_Si": 0.5, "share_of_its_oxygens_on_Hf": 0.5}}, "Si_O_Si_bridges": 44, "oxygens_on_one_Si": 8, "O_O_bonds": 0}, "structure_from_the_learned_potentials": {"cell_angstrom": [10.5, 10.5, 29.0], "elements": "O Si Si O O O Si O O O O Si O Si Si O Si Si O O O Si Si O O O O O O O O O Si O O O Si Si O O O Si O O O O Si O Si O Si O O O O Si O O Si Si O O Si Si O O Si O Si O O O Hf O O Hf O O Hf O O O Hf Hf Hf O O Hf O O Hf O O Hf O O O Hf O O O O O O Hf Hf O O O O O O O O O O O Hf Hf O O O O O O Hf Hf O O Hf O O Hf Hf Hf O O O O Hf O Hf Hf Hf O O O Y O Sr O Sr Sr Sr Sr Y O O O O Sr", "tags": "11011110011110101111101110110111100101000000001100000110011111001001000012212211222112212211122211111112211121121222122111212212221122222111122111111111111111111", "positions_angstrom": [[1.419, 2.652, 9.685], [1.794, 8.103, 9.245], [0.545, 3.571, 8.719], [0.955, 1.9, 12.189], [0.009, 4.765, 9.745], [7.85, 2.35, 11.729], [5.563, 3.428, 13.535], [4.433, 6.752, 5.132], [5.133, 9.379, 5.628], [8.5, 9.186, 10.467], [4.844, 5.48, 9.394], [10.123, 6.248, 10.281], [6.624, 9.728, 12.472], [8.955, 9.348, 6.769], [4.342, 1.388, 11.694], [5.259, 4.156, 5.188], [8.378, 6.388, 12.453], [7.074, 8.846, 11.2], [8.515, 6.412, 14.013], [3.374, 2.627, 11.368], [8.705, 6.524, 9.565], [8.358, 6.497, 8.022], [2.621, 9.293, 11.701], [5.749, 4.076, 12.011], [1.559, 4.373, 11.928], [4.256, 7.725, 7.57], [0.466, 7.565, 9.918], [9.907, 6.505, 11.861], [6.817, 6.023, 7.946], [6.95, 3.147, 14.282], [7.212, 7.313, 11.767], [5.16, 1.825, 13.058], [5.989, 0.179, 9.325], [9.848, 2.943, 7.745], [9.446, 10.3, 7.983], [3.284, 8.001, 12.327], [4.066, 5.213, 5.566], [1.792, 2.948, 11.271], [5.896, 3.523, 7.598], [5.955, 1.586, 5.673], [10.474, 4.151, 5.455], [6.244, 3.152, 6.052], [1.408, 8.662, 7.806], [2.59, 8.597, 5.565], [10.284, 9.016, 5.843], [8.441, 7.936, 7.342], [7.215, 3.732, 11.326], [10.064, 0.637, 10.456], [6.064, 0.06, 6.286], [7.864, 3.404, 5.866], [1.165, 8.214, 6.273], [2.559, 4.74, 5.118], [1.379, 4.453, 7.622], [7.506, 0.762, 9.316], [3.583, 0.047, 12.181], [1.242, 4.994, 6.07], [0.971, 6.608, 6.101], [2.643, 6.696, 9.296], [0.11, 0.493, 12.008], [8.915, 10.474, 9.536], [5.999, 9.161, 9.975], [7.064, 4.042, 9.757], [9.262, 3.897, 6.53], [3.867, 6.323, 8.359], [5.15, 1.14, 10.326], [5.434, 0.229, 7.786], [4.122, 8.143, 5.971], [2.567, 9.243, 10.063], [6.134, 4.733, 8.66], [9.126, 5.378, 7.172], [7.634, 10.082, 6.129], [3.843, 5.244, 7.165], [3.842, 0.094, 18.292], [5.526, 7.675, 22.065], [5.525, 10.398, 21.871], [1.754, 7.58, 16.476], [9.025, 7.675, 22.063], [7.277, 5.189, 23.826], [10.116, 4.31, 17.164], [6.859, 8.16, 15.794], [9.028, 10.398, 21.872], [0.275, 2.748, 23.876], [9.026, 3.896, 23.453], [9.025, 2.811, 19.807], [6.719, 9.733, 16.904], [3.775, 5.189, 23.826], [9.024, 2.424, 22.063], [2.39, 5.502, 19.362], [3.775, 7.997, 23.878], [7.275, 2.747, 23.882], [8.637, 8.911, 19.378], [5.32, 1.548, 18.137], [9.186, 2.391, 17.926], [9.027, 9.145, 23.455], [0.276, 7.997, 23.878], [0.276, 10.44, 23.829], [8.219, 5.153, 16.767], [2.05, 2.403, 19.597], [8.787, 7.394, 18.173], [10.335, 3.121, 15.663], [6.35, 4.105, 18.665], [9.107, 4.68, 19.242], [5.754, 6.81, 18.223], [0.274, 5.19, 23.826], [2.026, 3.895, 23.453], [7.531, 5.791, 18.601], [3.57, 3.84, 19.697], [0.221, 8.694, 15.818], [7.275, 10.438, 23.828], [0.93, 6.803, 19.99], [0.241, 1.82, 20.28], [9.027, 5.149, 21.869], [3.761, 1.382, 20.222], [2.026, 10.398, 21.871], [5.526, 5.149, 21.87], [5.526, 2.424, 22.066], [6.543, 9.407, 19.059], [5.526, 3.896, 23.453], [7.275, 6.56, 22.353], [2.201, 1.231, 18.023], [8.618, 9.988, 17.732], [2.837, 6.159, 17.625], [2.026, 2.424, 22.064], [4.507, 4.367, 14.258], [3.776, 2.748, 23.879], [3.775, 1.309, 22.354], [5.399, 2.736, 19.722], [7.276, 7.997, 23.88], [2.025, 5.149, 21.87], [2.026, 9.145, 23.454], [1.14, 3.96, 18.645], [2.093, 8.944, 17.981], [0.275, 6.559, 22.352], [5.526, 9.146, 23.455], [0.274, 1.309, 22.353], [2.025, 7.676, 22.062], [3.776, 10.439, 23.83], [7.293, 7.09, 20.289], [3.824, 9.262, 19.798], [1.762, 8.642, 19.953], [3.738, 6.727, 20.289], [7.275, 1.31, 22.355], [3.775, 6.56, 22.352], [5.41, 7.91, 19.804], [8.172, 4.845, 11.986], [9.568, 0.526, 13.207], [1.126, 9.734, 12.161], [9.006, 7.333, 15.894], [7.102, 0.587, 15.54], [0.045, 0.537, 16.727], [7.263, 1.945, 20.26], [4.703, 9.113, 14.208], [7.092, 2.747, 16.658], [10.035, 3.787, 13.419], [4.805, 6.016, 16.171], [7.493, 0.995, 13.422], [0.008, 9.436, 19.822], [0.362, 6.027, 16.399], [4.668, 9.81, 16.696], [3.234, 7.521, 15.226], [3.608, 5.619, 12.09]]}, "structure_after_r2SCAN": {"cell_angstrom": [10.5, 10.5, 29.0], "elements": "O Si Si O O O Si O O O O Si O Si Si O Si Si O O O Si Si O O O O O O O O O Si O O O Si Si O O O Si O O O O Si O Si O Si O O O O Si O O Si Si O O Si Si O O Si O Si O O O Hf O O Hf O O Hf O O O Hf Hf Hf O O Hf O O Hf O O Hf O O O Hf O O O O O O Hf Hf O O O O O O O O O O O Hf Hf O O O O O O Hf Hf O O Hf O O Hf Hf Hf O O O O Hf O Hf Hf Hf O O O Y O Sr O Sr Sr Sr Sr Y O O O O Sr", "tags": "11011110011110101111101110110111100101000000001100000110011111001001000012212211222112212211122211111112211121121222122111212212221122222111122111111111111111111", "positions_angstrom": [[1.362, 2.638, 9.719], [1.777, 8.086, 9.241], [0.545, 3.571, 8.719], [0.852, 1.866, 12.235], [0.02, 4.774, 9.739], [7.709, 2.2, 11.658], [5.516, 3.306, 13.506], [4.433, 6.752, 5.132], [5.133, 9.379, 5.628], [8.472, 9.121, 10.45], [4.843, 5.482, 9.389], [10.113, 6.237, 10.294], [6.585, 9.617, 12.454], [8.955, 9.348, 6.769], [4.282, 1.301, 11.677], [5.259, 4.156, 5.188], [8.326, 6.277, 12.445], [7.049, 8.756, 11.178], [8.438, 6.274, 14.013], [3.289, 2.525, 11.386], [8.708, 6.519, 9.562], [8.358, 6.497, 8.022], [2.57, 9.242, 11.678], [5.741, 4.011, 12.015], [1.544, 4.332, 11.975], [4.256, 7.725, 7.57], [0.466, 7.557, 9.959], [9.859, 6.459, 11.876], [6.817, 6.023, 7.946], [6.872, 2.993, 14.291], [7.177, 7.206, 11.731], [5.109, 1.729, 13.026], [5.961, 0.116, 9.325], [9.848, 2.943, 7.745], [9.446, 10.3, 7.983], [3.214, 7.927, 12.267], [4.066, 5.213, 5.566], [1.713, 2.894, 11.319], [5.896, 3.523, 7.598], [5.955, 1.586, 5.673], [10.474, 4.151, 5.455], [6.244, 3.152, 6.052], [1.408, 8.662, 7.806], [2.59, 8.597, 5.565], [10.284, 9.016, 5.843], [8.441, 7.936, 7.342], [7.201, 3.644, 11.318], [10.015, 0.59, 10.48], [6.064, 0.06, 6.286], [7.864, 3.404, 5.866], [1.165, 8.214, 6.273], [2.559, 4.74, 5.118], [1.379, 4.453, 7.622], [7.475, 0.696, 9.312], [3.553, -0.042, 12.19], [1.242, 4.994, 6.07], [0.971, 6.608, 6.101], [2.615, 6.678, 9.26], [0.051, 0.439, 12.033], [8.89, 10.429, 9.539], [5.975, 9.088, 9.95], [7.058, 4.052, 9.767], [9.262, 3.897, 6.53], [3.867, 6.323, 8.359], [5.082, 1.056, 10.306], [5.434, 0.229, 7.786], [4.122, 8.143, 5.971], [2.541, 9.241, 10.044], [6.134, 4.733, 8.66], [9.126, 5.378, 7.172], [7.634, 10.082, 6.129], [3.843, 5.244, 7.165], [3.606, -0.475, 18.205], [5.347, 7.027, 21.974], [5.345, 9.75, 21.781], [1.651, 7.129, 16.299], [8.846, 7.026, 21.973], [7.098, 4.541, 23.736], [10.001, 3.882, 17.124], [6.681, 7.842, 15.825], [8.849, 9.75, 21.782], [0.096, 2.1, 23.786], [8.846, 3.248, 23.363], [8.746, 2.28, 19.704], [6.568, 9.452, 16.904], [3.595, 4.541, 23.736], [8.844, 1.776, 21.973], [2.408, 4.943, 19.082], [3.595, 7.349, 23.788], [7.096, 2.099, 23.791], [8.532, 8.4, 19.318], [5.229, 0.956, 18.053], [8.971, 1.889, 17.828], [8.848, 8.497, 23.364], [0.097, 7.349, 23.787], [0.097, 9.792, 23.738], [8.065, 4.719, 16.765], [1.871, 1.88, 19.487], [8.79, 6.819, 18.237], [10.162, 2.724, 15.596], [6.594, 3.395, 18.969], [9.161, 4.152, 19.165], [5.651, 6.096, 18.243], [0.095, 4.542, 23.736], [1.847, 3.247, 23.362], [7.504, 5.24, 18.652], [3.519, 3.247, 19.514], [0.126, 8.288, 15.737], [7.096, 9.79, 23.738], [0.924, 6.186, 19.719], [0.037, 1.374, 20.166], [8.848, 4.501, 21.778], [3.562, 0.786, 20.111], [1.847, 9.75, 21.781], [5.347, 4.501, 21.78], [5.347, 1.776, 21.975], [6.429, 8.819, 18.949], [5.347, 3.248, 23.363], [7.096, 5.912, 22.262], [1.999, 0.701, 17.925], [8.542, 9.357, 17.574], [2.801, 5.681, 17.366], [1.847, 1.775, 21.973], [4.441, 4.228, 14.218], [3.596, 2.1, 23.789], [3.596, 0.661, 22.264], [5.285, 2.056, 19.702], [7.097, 7.349, 23.79], [1.845, 4.501, 21.78], [1.847, 8.497, 23.364], [1.127, 3.438, 18.405], [2.022, 8.408, 17.881], [0.095, 5.911, 22.262], [5.347, 8.497, 23.364], [0.095, 0.661, 22.263], [1.846, 7.027, 21.971], [3.596, 9.791, 23.739], [7.171, 6.569, 20.246], [3.715, 8.681, 19.694], [1.663, 8.017, 19.852], [3.613, 6.154, 20.194], [7.095, 0.661, 22.264], [3.596, 5.912, 22.262], [5.289, 7.327, 19.747], [8.201, 4.709, 12.01], [9.51, 0.331, 13.227], [1.093, 9.696, 12.157], [8.853, 7.074, 15.992], [7.024, 0.288, 15.507], [-0.21, 0.215, 16.414], [7.103, 1.128, 20.198], [4.624, 8.945, 14.138], [6.886, 2.429, 16.615], [10.194, 4.128, 13.69], [4.866, 5.909, 16.011], [7.466, 0.898, 13.407], [-0.085, 8.836, 19.787], [0.217, 5.552, 16.148], [4.51, 9.356, 16.595], [3.097, 7.199, 15.017], [3.587, 5.562, 12.169]]}, "run_times": ["melt and quench of 2 cells with the learned potential PET-MAD, 64 runs (161 atoms): 2,506 to 7,075 s each on 4 vCPUs (AMD EPYC, Intel Xeon).", "r²SCAN relaxation, 128 runs (161 atoms): 135 to 1,122 s each on 16 vCPUs (AMD EPYC, Intel Xeon).", "HSE06 single point, 4 runs (161 atoms): 545 to 1,214 s each on 16 vCPUs (AMD EPYC, Intel Xeon)."]}